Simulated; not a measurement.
{"material": "amorphous SiO₂/largely crystalline HfO₂ with an oxide layer of 75% Ho and 25% Ti", "family": "dipole layers between amorphous silica and largely crystalline hafnia", "design": {"dopant": "Ti", "codopant": "Ho", "share": 75}, "added_cations_1e14_per_cm2": {"Ho": 5.44, "Ti": 1.81}, "method": "Learned potentials made this structure. NEP89 quenched the two films, and PET-MAD relaxed them, and then, with every mass set to 25 u, melted the middle of the stack at 5000 K, held it at 3200 K for 4.5 ps, cooled it to 1400 K in 9 ps and then to 100 K, and relaxed it. r²SCAN in our DFT code at 500 eV (PAW, Γ point, dipole correction) then relaxed it for up to 12 steps, towards 0.12 eV/Å. Atoms tagged 0 stayed where the potentials put them, and those tagged 2 moved as one body. The undoped stacks' and crystalline oxides' values were calculated beforehand in our DFT code, with the same PAW files. A threshold shift is the vacuum step of a blank, which is the same stack with a layer of HfO₂, less this stack's. The learned potential is poor for open 4f shells, so it melted Y in place of Ho, and only the DFT relaxation tells the two apart. There Ho is trivalent, with its 4f electrons held in the core, so their levels are left out of the gap.", "check_against_measurements": "This method missed its check: for six elements, differences between mean shifts were 0.32 V off, where 0.25 was allowed and predicting no change gives 0.44. That supports a large change's direction, and not its size. The other quantities are unchecked. No measured shift was compared for Ho. Measured with Ti alone, in other stacks: about +0.25 V for 1 nm of its oxide (Maeng et al., Applied Physics Letters 96, 082905, 2010).", "limits": "There is no silicon channel, gate metal or fixed charge, and the layer was put at the interface by hand. The potentials have no explicit long-range electrostatics. PET-MAD's energies favour large dipoles more than r²SCAN's do, so it probably exaggerates differences between layers. The slab's free faces can set its gap. The melt's height is fixed by an assumed volume for each oxide, which the added thickness mostly repeats.", "note": "This is one small glass. Its step scatters from glass to glass by 0.6 to 1.2 V, depending on the layer, so only the mean of many is a prediction. A state's shares are as our DFT code divides it among the atoms, and another division would give other shares.", "caution": "Some of these results are doubtful; see the notes after them.", "zero_of_the_shifts": "The blank only adds HfO₂ to HfO₂, which should shift nothing, yet its vacuum step lies 0.26 ± 0.05 V from that of the stack with no layer, for an unknown cause. So the zero of these shifts is unsure by about that much, and those from the blank were mostly more negative than the measured ones. This layer's mean shift is negative from the blank and positive from the stack with no layer, so the calculation doesn't show which way it moves a threshold.", "threshold_shift_of_all_cells_V": {"mean": -0.199, "standard_error": 0.074, "cells": 127, "mean_from_the_stack_with_no_layer": 0.061}, "r2SCAN": {"vacuum_step_hafnia_less_silica_eV": 0.799, "slab_gap_eV": 3.319, "highest_filled_state_shares": {"Si": 0.0, "O": 0.95, "Hf": 0.04, "Ho": 0.0, "Ti": 0.0}, "lowest_empty_state_shares": {"Si": 0.2, "O": 0.66, "Hf": 0.02, "Ho": 0.08, "Ti": 0.05}, "threshold_shift_V": -2.204, "largest_force_left_eV_per_angstrom": 0.117, "dopants": {"Ho": {"effective_coordination_number": 5.51, "oxygen_bond_angstrom": 2.253, "share_of_its_oxygens_on_Si": 0.07, "share_of_its_oxygens_on_Hf": 0.81}, "Ti": {"effective_coordination_number": 4.59, "oxygen_bond_angstrom": 1.876, "share_of_its_oxygens_on_Si": 0.0, "share_of_its_oxygens_on_Hf": 0.62}}, "Si_O_Si_bridges": 47, "oxygens_on_one_Si": 2, "O_O_bonds": 0}, "structure_from_the_learned_potentials": {"cell_angstrom": [10.5, 10.5, 29.0], "elements": "Si O Si O O Si Si O Si O O O O Si O Si O O O O Si O Si O O Si Si Si O O O O Si O O Si O O O Si O O O Si O Si O O O O O O O Si Si O O O O O O O Si Si Si O Si O O Si O O O Hf O O O Hf Hf O Hf O O O O O O O O O O Hf O O O Hf O O O Hf O O O O O Hf O O O Hf O Hf O Hf Hf O Hf O O O O O Hf Hf O Hf Hf O O O Hf O Hf Hf O O Hf O O O Hf O Hf Hf O O O O O O O Ho O Ti Ho O O Ho Ho O Ho O O Ho Ti", "tags": "000011000110111111111010000111101010110101001101010011001110000000001100122111212212122122211111112122112221221221221211122211112212211221222111111111111111111111111", "positions_angstrom": [[4.75, 7.036, 8.576], [2.42, 5.132, 5.83], [0.911, 1.338, 6.094], [9.968, 1.146, 5.326], [8.443, 0.604, 11.94], [7.376, 5.711, 9.221], [4.015, 5.354, 6.207], [6.361, 6.863, 8.786], [9.177, 10.267, 5.758], [2.177, 8.801, 9.229], [5.8, 0.497, 11.781], [8.077, 5.046, 7.928], [2.283, 3.793, 12.5], [4.377, 0.597, 10.993], [6.604, 4.581, 10.099], [0.239, 8.196, 11.454], [3.184, 4.353, 10.136], [7.206, 7.911, 12.57], [4.572, 0.735, 9.388], [1.433, 6.226, 9.028], [1.77, 4.666, 9.358], [4.184, 5.686, 7.816], [2.979, 8.417, 10.581], [8.884, 2.545, 8.04], [4.571, 6.675, 5.419], [6.017, 2.934, 6.182], [1.333, 4.062, 6.423], [7.128, 1.302, 11.312], [0.141, 9.752, 11.921], [7.584, 5.348, 12.459], [3.556, 9.747, 11.308], [9.097, 10.41, 7.398], [0.674, 3.505, 11.952], [2.568, 8.235, 5.438], [3.683, 1.989, 11.462], [8.727, 3.839, 7.067], [9.719, 7.217, 12.282], [7.073, 1.274, 9.681], [7.56, 3.459, 5.978], [8.145, 6.85, 11.854], [10.188, 4.301, 6.43], [7.163, 2.801, 11.912], [1.618, 2.688, 5.588], [0.97, 7.788, 8.791], [10.315, 8.114, 9.875], [9.981, 0.637, 11.406], [4.386, 8.223, 7.515], [0.323, 1.917, 11.941], [6.209, 0.022, 7.434], [9.887, 0.727, 9.81], [0.701, 8.116, 7.256], [10.209, 9.089, 5.238], [0.644, 4.082, 10.421], [3.61, 3.614, 11.512], [6.171, 10.5, 5.804], [0.667, 1.459, 7.694], [8.302, 6.508, 10.28], [4.98, 4.246, 12.109], [4.128, 7.376, 10.062], [5.818, 1.536, 5.343], [7.659, 10.104, 5.228], [1.819, 3.884, 7.945], [4.148, 8.184, 5.892], [5.887, 1.155, 8.544], [1.2, 8.951, 5.952], [4.926, 4.071, 5.79], [9.696, 1.158, 8.284], [5.078, 9.391, 5.303], [3.339, 5.84, 14.548], [6.569, 4.275, 11.688], [1.77, 10.483, 5.964], [5.759, 2.565, 7.753], [4.214, 7.683, 19.855], [4.318, 2.463, 23.347], [0.317, 9.467, 21.759], [3.997, 9.375, 17.945], [4.156, 0.659, 19.822], [5.357, 9.469, 19.627], [6.984, 7.713, 22.244], [1.436, 2.309, 18.182], [4.32, 5.962, 23.346], [3.174, 0.714, 23.769], [1.409, 9.359, 18.228], [5.617, 7.712, 23.717], [6.084, 2.361, 15.03], [0.32, 5.965, 21.759], [5.568, 9.466, 21.761], [9.305, 9.206, 17.875], [0.365, 4.213, 23.714], [8.094, 2.463, 21.956], [8.096, 5.964, 21.954], [3.747, 9.263, 15.963], [6.716, 7.722, 20.121], [5.191, 7.765, 15.606], [8.197, 4.177, 16.28], [5.327, 5.916, 19.582], [6.608, 2.765, 17.907], [1.455, 0.664, 20.135], [8.424, 4.214, 23.767], [0.126, 5.971, 19.678], [5.565, 2.465, 21.76], [3.176, 7.714, 23.768], [0.204, 5.974, 15.235], [1.482, 7.661, 20.143], [0.314, 2.462, 21.756], [9.569, 2.462, 23.344], [3.173, 4.214, 23.772], [4.027, 6.226, 17.728], [5.615, 4.212, 23.716], [9.572, 9.463, 23.347], [6.671, 0.767, 20.005], [9.569, 5.962, 23.344], [0.368, 0.715, 23.716], [8.122, 4.292, 18.425], [1.733, 4.214, 22.243], [2.846, 9.464, 21.957], [2.622, 0.669, 18.398], [5.568, 5.963, 21.759], [6.736, 4.199, 20.073], [9.395, 7.717, 19.954], [6.733, 5.98, 18.132], [8.426, 0.716, 23.771], [4.32, 9.464, 23.346], [6.983, 0.714, 22.246], [4.234, 4.196, 19.568], [0.023, 9.45, 19.692], [7.934, 7.713, 18.485], [9.468, 0.65, 19.82], [2.843, 2.464, 21.958], [2.847, 5.963, 21.957], [5.306, 2.444, 19.53], [5.616, 0.715, 23.718], [1.732, 0.713, 22.242], [2.715, 7.687, 18.462], [1.45, 4.263, 20.033], [8.095, 9.464, 21.963], [1.734, 7.714, 22.243], [4.026, 2.096, 17.812], [8.426, 7.711, 23.77], [0.367, 7.715, 23.715], [6.982, 4.214, 22.243], [9.203, 2.568, 18.16], [1.613, 4.871, 14.44], [0.088, 2.475, 19.646], [4.576, 4.129, 16.428], [1.36, 6.172, 18.032], [2.278, 7.952, 16.213], [2.646, 0.422, 16.238], [9.284, 6.14, 17.98], [5.029, 10.297, 14.828], [2.123, 3.48, 15.628], [6.707, 8.798, 14.528], [6.68, 9.346, 18.081], [6.384, 3.675, 16.087], [2.685, 4.149, 17.98], [10.465, 4.305, 13.131], [9.455, 4.314, 19.927], [0.096, 7.665, 16.588], [8.541, 5.644, 14.785], [1.83, 7.769, 11.587], [8.024, 0.721, 18.252], [8.407, 7.707, 15.531], [6.26, 5.37, 15.059], [3.923, 2.026, 15.568], [4.642, 5.966, 15.791]]}, "structure_after_r2SCAN": {"cell_angstrom": [10.5, 10.5, 29.0], "elements": "Si O Si O O Si Si O Si O O O O Si O Si O O O O Si O Si O O Si Si Si O O O O Si O O Si O O O Si O O O Si O Si O O O O O O O Si Si O O O O O O O Si Si Si O Si O O Si O O O Hf O O O Hf Hf O Hf O O O O O O O O O O Hf O O O Hf O O O Hf O O O O O Hf O O O Hf O Hf O Hf Hf O Hf O O O O O Hf Hf O Hf Hf O O O Hf O Hf Hf O O Hf O O O Hf O Hf Hf O O O O O O O Ho O Ti Ho O O Ho Ho O Ho O O Ho Ti", "tags": "000011000110111111111010000111101010110101001101010011001110000000001100122111212212122122211111112122112221221221221211122211112212211221222111111111111111111111111", "positions_angstrom": [[4.75, 7.036, 8.576], [2.42, 5.132, 5.83], [0.911, 1.338, 6.094], [9.968, 1.146, 5.326], [8.426, 0.573, 11.908], [7.376, 5.708, 9.23], [4.015, 5.354, 6.207], [6.361, 6.863, 8.786], [9.177, 10.267, 5.758], [2.175, 8.799, 9.218], [5.765, 0.484, 11.74], [8.077, 5.046, 7.928], [2.212, 3.723, 12.403], [4.357, 0.589, 10.952], [6.594, 4.573, 10.081], [0.235, 8.142, 11.447], [3.157, 4.374, 10.119], [7.269, 7.875, 12.613], [4.558, 0.711, 9.346], [1.424, 6.223, 9.004], [1.746, 4.666, 9.351], [4.184, 5.686, 7.816], [2.972, 8.411, 10.573], [8.884, 2.545, 8.04], [4.571, 6.675, 5.419], [6.017, 2.934, 6.182], [1.333, 4.062, 6.423], [7.106, 1.276, 11.316], [0.113, 9.693, 11.913], [7.587, 5.302, 12.426], [3.518, 9.753, 11.287], [9.097, 10.41, 7.398], [0.617, 3.421, 11.863], [2.568, 8.235, 5.438], [3.657, 1.981, 11.388], [8.727, 3.839, 7.067], [9.757, 7.136, 12.263], [7.063, 1.272, 9.674], [7.56, 3.459, 5.978], [8.167, 6.803, 11.876], [10.188, 4.301, 6.43], [7.156, 2.783, 11.883], [1.618, 2.688, 5.588], [0.97, 7.788, 8.791], [10.312, 8.094, 9.864], [9.955, 0.567, 11.378], [4.386, 8.223, 7.515], [0.348, 1.826, 11.848], [6.209, 0.022, 7.434], [9.866, 0.657, 9.779], [0.701, 8.116, 7.256], [10.209, 9.089, 5.238], [0.593, 4.048, 10.349], [3.579, 3.599, 11.477], [6.171, 10.5, 5.804], [0.667, 1.459, 7.694], [8.302, 6.496, 10.285], [4.956, 4.219, 12.052], [4.125, 7.379, 10.052], [5.818, 1.536, 5.343], [7.659, 10.104, 5.228], [1.819, 3.884, 7.945], [4.148, 8.184, 5.892], [5.887, 1.155, 8.544], [1.2, 8.951, 5.952], [4.926, 4.071, 5.79], [9.696, 1.158, 8.284], [5.078, 9.391, 5.303], [3.369, 5.416, 14.356], [6.55, 4.251, 11.673], [1.77, 10.483, 5.964], [5.759, 2.565, 7.753], [4.234, 7.21, 19.58], [4.331, 1.973, 23.046], [0.33, 8.977, 21.458], [3.966, 8.904, 17.668], [4.161, 0.168, 19.527], [5.378, 8.992, 19.319], [6.997, 7.223, 21.943], [1.431, 1.835, 17.912], [4.333, 5.472, 23.045], [3.188, 0.224, 23.468], [1.379, 8.851, 17.931], [5.63, 7.222, 23.415], [5.99, 1.98, 14.644], [0.333, 5.475, 21.457], [5.581, 8.976, 21.459], [9.285, 8.831, 17.621], [0.378, 3.723, 23.412], [8.107, 1.973, 21.654], [8.109, 5.473, 21.652], [3.678, 8.836, 15.702], [6.745, 7.25, 19.763], [5.144, 7.343, 15.355], [8.214, 3.634, 15.994], [5.359, 5.438, 19.297], [6.601, 2.242, 17.598], [1.452, 0.163, 19.833], [8.437, 3.723, 23.465], [0.122, 5.481, 19.385], [5.578, 1.974, 21.459], [3.189, 7.224, 23.467], [0.172, 5.693, 15.076], [1.492, 7.176, 19.854], [0.328, 1.972, 21.455], [9.582, 1.972, 23.042], [3.186, 3.724, 23.47], [4.039, 5.751, 17.473], [5.628, 3.722, 23.415], [9.585, 8.972, 23.046], [6.672, 0.258, 19.704], [9.582, 5.472, 23.042], [0.381, 0.224, 23.414], [8.128, 3.789, 18.137], [1.746, 3.723, 21.942], [2.859, 8.974, 21.655], [2.605, 0.193, 18.129], [5.581, 5.473, 21.458], [6.75, 3.707, 19.765], [9.41, 7.233, 19.576], [6.72, 5.475, 17.798], [8.439, 0.225, 23.47], [4.333, 8.974, 23.044], [6.996, 0.223, 21.944], [4.258, 3.718, 19.289], [0.004, 8.989, 19.418], [7.928, 7.234, 18.081], [9.456, 0.19, 19.581], [2.856, 1.974, 21.657], [2.86, 5.472, 21.655], [5.313, 1.961, 19.243], [5.629, 0.225, 23.417], [1.745, 0.223, 21.94], [2.73, 7.206, 18.215], [1.464, 3.785, 19.731], [8.108, 8.974, 21.661], [1.747, 7.223, 21.941], [3.99, 1.642, 17.553], [8.438, 7.22, 23.469], [0.38, 7.225, 23.413], [6.995, 3.723, 21.941], [9.203, 2.07, 17.875], [1.6, 4.576, 14.376], [0.078, 1.996, 19.364], [4.593, 3.657, 16.183], [1.379, 5.699, 17.751], [2.253, 7.485, 15.92], [2.586, -0.013, 15.965], [9.285, 5.616, 17.675], [5.05, 9.952, 14.756], [2.104, 3.114, 15.469], [6.726, 8.501, 14.663], [6.652, 8.88, 17.688], [6.381, 3.197, 15.787], [2.683, 3.671, 17.763], [10.358, 4.147, 13.041], [9.459, 3.823, 19.637], [0.135, 7.302, 16.455], [8.562, 5.252, 14.732], [1.834, 7.742, 11.564], [8.035, 0.241, 18.007], [8.309, 7.251, 15.633], [6.288, 4.928, 14.848], [3.898, 1.602, 15.367], [4.678, 5.515, 15.599]]}, "notes_on_the_results": {"known_limit": "Where our DFT code holds a lanthanide's 4f shell in the core, it uses pslibrary's PAW files with an added f projector. That projector was set by agreement with VASP, so a repeat in VASP isn't wholly independent. "}, "run_times": ["melt and quench of 2 cells with the learned potential PET-MAD, 64 runs (165 atoms): 2,099 to 6,058 s each on 4 vCPUs (AMD EPYC, Intel Xeon).", "r²SCAN relaxation in our DFT code, 128 runs (165 atoms): 140 to 911 s each on 16 vCPUs (AMD EPYC, Intel Xeon).", "HSE06 single point in our DFT code, 4 runs (165 atoms): 481 to 736 s each on 16 vCPUs (AMD EPYC)."]}